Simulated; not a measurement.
{"formula": "Ba2Y2O5", "space_group": "C2/m", "property": "phonon spectrum", "method": {"name": "harmonic phonons by finite displacements in r²SCAN", "program": "The DFT code for the forces and phonopy 4.13 for the interpolation, with our own scripts for the force constants and sums", "known_error": "In our tests of r²SCAN on insulators without moments, the highest optical frequency at Γ, without any longitudinal shift, was typically 1.3% from the measured one (91 crystals) and the entropy at 298 K 1.2% (62), with nine in ten within about 6 and 4%, but one soft polar mode was 30% too low."}, "notes": ["The force constants are from frozen waves at 14 distinct wavevectors, on a superlattice that is at least 16 Å across.", "The LO–TO splitting is from Born charges and ε∞ found by perturbation theory with r²SCAN.", "The optical frequencies at Γ are without the shift of the longitudinal modes.", "The sums over the modes are given whether or not the crystal survives to each temperature, and leave out anharmonicity and thermal expansion.", "An instability between the calculated wavevectors could be missed, as could a weak one to a uniform strain.", "The Debye temperature is that of a Debye spectrum with the same mean frequency, and can lie far from the usual one, which rests on the sound waves.", "The dispersion's lines are in the reciprocal axes of the conventional cell, and run from Γ up to the wave that doubles the primitive cell. A point with * is interpolated, which is least sure for the lowest branches, and can make a real mode imaginary. At ζ = 0 the longitudinal modes have their shift for that direction.", "Wavevectors q are in the reciprocal axes of the conventional cell.", "The remaining notes are on the crystal's structure and ground state.", "The gap in r²SCAN is typically 20 to 30% too narrow, by our tests."], "caution": "The crystal's structure or ground state is in some doubt; see the notes after the results.", "values": {"has_imaginary_modes": false, "highest_frequency_cm-1": 572, "optical_frequencies_at_gamma_cm-1": [86, 88, 101, 127, 134, 174, 181, 197, 202, 206, 213, 246, 250, 281, 281, 287, 332, 354, 358, 372, 397, 464, 482, 511], "highest_longitudinal_frequency_at_gamma_cm-1": 562, "frequencies_at_zone_boundary_cm-1": {"q = (1, 0, 1/2)": [54, 72, 75, 76, 108, 108, 130, 151, 159, 161, 171, 197, 200, 210, 258, 268, 282, 288, 290, 332, 373, 378, 397, 464, 481, 494, 546], "q = (0, 0, 1/2)": [58, 72, 72, 86, 111, 115, 123, 149, 162, 167, 169, 199, 208, 237, 249, 269, 283, 294, 300, 337, 373, 391, 406, 435, 467, 505, 542], "q = (1/2, 1/2, 1/2)": [60, 89, 94, 97, 110, 135, 138, 166, 181, 190, 202, 203, 224, 234, 245, 274, 284, 284, 297, 308, 364, 370, 414, 420, 443, 564, 571], "q = (1, 0, 0)": [70, 74, 84, 89, 109, 117, 124, 143, 151, 166, 180, 186, 205, 222, 254, 274, 284, 284, 289, 346, 360, 391, 425, 440, 466, 484, 516], "q = (1/2, 1/2, 0)": [77, 83, 96, 96, 114, 128, 128, 178, 184, 199, 207, 225, 230, 242, 254, 260, 287, 288, 301, 302, 315, 360, 428, 432, 433, 568, 569]}, "dispersion_cm-1": {"(ζ, 0, 0)": {"ζ = 0": [0, 0, 0, 86, 92, 101, 127, 134, 174, 191, 197, 202, 208, 213, 250, 281, 281, 287, 332, 354, 358, 372, 397, 464, 482, 497, 511], "ζ = 1/2": [46, 51, 83, 85, 86, 106, 130, 131, 169, 170, 193, 199, 203, 215, 253, 275, 283, 287, 319, 353, 360, 393, 394, 461, 465, 492, 515], "ζ = 1": [70, 74, 84, 89, 109, 117, 124, 143, 151, 166, 180, 186, 205, 222, 254, 274, 284, 284, 289, 346, 360, 391, 425, 440, 466, 484, 516]}, "(0, ζ, 0)": {"ζ = 0": [0, 0, 0, 86, 88, 101, 134, 136, 174, 181, 197, 202, 206, 213, 246, 254, 281, 287, 332, 342, 354, 358, 372, 464, 482, 511, 562], "ζ = 1/2": [71, 87, 91, 110, 112, 126, 142, 169, 171, 197, 219, 221, 230, 234, 246, 266, 283, 284, 296, 316, 335, 340, 417, 428, 446, 568, 569], "ζ = 1": [70, 74, 84, 89, 109, 117, 124, 143, 151, 166, 180, 186, 205, 222, 254, 274, 284, 284, 289, 346, 360, 391, 425, 440, 466, 484, 516]}, "(0, 0, ζ)": {"ζ = 0": [0, 0, 0, 86, 88, 101, 127, 134, 174, 190, 197, 202, 213, 231, 250, 265, 281, 287, 317, 349, 354, 372, 397, 464, 479, 482, 550], "ζ = 1/4*": [40, 44, 69, 77, 97, 104, 125, 142, 171, 175, 186, 205, 209, 236, 250, 259, 282, 290, 309, 342, 373, 379, 394, 457, 465, 497, 547], "ζ = 1/2": [58, 72, 72, 86, 111, 115, 123, 149, 162, 167, 169, 199, 208, 237, 249, 269, 283, 294, 300, 337, 373, 391, 406, 435, 467, 505, 542]}}, "density_of_states": {"bin_width_cm-1": 40, "percent_of_modes": [0, 6, 13, 9, 12, 11, 11, 9, 6, 5, 6, 4, 1, 4, 3]}, "mean_frequency_cm-1": 254, "mean_frequency_by_element_cm-1": {"Ba": 111, "Y": 190, "O": 336}, "debye_temperature_of_the_mean_frequency_K": 487, "widest_gap_cm-1": 0, "zero_point_energy_meV_per_atom": 47.2, "vibrational_free_energy_meV_per_atom": {"50 K": 47, "100 K": 44, "200 K": 31, "298 K": 9, "600 K": -100, "1000 K": -303}, "vibrational_entropy_J_per_K_mol_atoms": {"50 K": 2.2, "100 K": 7.5, "200 K": 17.9, "298 K": 26.0, "600 K": 42.1, "1000 K": 54.5}, "isochoric_heat_capacity_J_per_K_mol_atoms": {"50 K": 4.6, "100 K": 11.2, "200 K": 18.6, "298 K": 21.6, "600 K": 24.0, "1000 K": 24.6}, "isochoric_specific_heat_at_298_K_J_per_g_K": 0.364, "mean_on_site_force_constant_N_per_m": {"Ba": 120, "Y": 227, "O": 120}, "rms_displacement_along_one_axis_at_298_K_Å": {"Ba": 0.084, "Y": 0.071, "O": 0.091}, "rms_displacement_along_one_axis_at_0_K_Å": {"Ba": 0.036, "Y": 0.035, "O": 0.061}, "rms_displacement_by_axis_at_298_K_Å": {"Ba": {"a": 0.081, "b": 0.084, "c": 0.089}, "Y": {"a": 0.072, "b": 0.067, "c": 0.074}, "O": {"a": 0.089, "b": 0.093, "c": 0.09}}}, "structure": {"cell": {"a": 12.346, "b": 4.299, "c": 7.082, "beta": 123.71}, "sites": [["Ba", "4i", 0.3702, 0, 0.0214], ["Y", "4i", 0.1125, 0, 0.4132], ["O", "2a", 0, 0, 0], ["O", "4i", 0.1133, 0, 0.7265], ["O", "4i", 0.3442, 0, 0.6188]], "relaxed_in": "r²SCAN", "starting_structure": "a calculated one from the Alexandria database"}, "ground_state": {"method": "r²SCAN", "program": "dft", "energy_above_hull_meV_per_atom": 56, "magnetic_order": "none"}, "notes_on_the_results": {"notes": ["The zone's boundary is listed only where a wave doubles the cell. The softest mode there has 59% of its kinetic energy on Ba, 30% on Y and 12% on O. O moves furthest.", "The spectrum has no gap wider than 6 cm⁻¹.", "The remaining notes are on the crystal's structure and ground state.", "Another structure of this formula, one built by analogy in space group Pbam, lies 5 meV per atom below the crystal."]}, "run_times": {"this_property": ["r²SCAN single point, 23 runs (9 atoms, 128 k-points): 10 to 30 s each on 4 vCPUs (AMD EPYC), summing to 7.6 min.", "r²SCAN single point, 48 runs (18 atoms, 64 k-points): 10 to 29 s each on 16 vCPUs, summing to 11 min.", "r²SCAN single point, 103 runs: from 7 s (18 atoms, 64 k-points) to 93 s (36 atoms, 32 k-points) on 16 vCPUs, summing to 38 min.", "r²SCAN DFPT permittivity and Born charges with their ground state (9 atoms, 72 k-points, further k-points of its own for the field's response): 11 s on 16 vCPUs (AMD EPYC).", "phonopy, phonon spectrum and thermal properties from given force constants (9 atoms): 4 s on 4 vCPUs (AMD EPYC).", "phonopy, phonon density of states from given force constants (9 atoms): 3 s on 4 vCPUs (AMD EPYC).", "phonopy, phonon dispersion from given force constants (9 atoms): 2 s on 4 vCPUs (AMD EPYC).", "Together these used 14 vCPU-hours."]}}